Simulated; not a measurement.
{"formula": "Y5BS4", "space_group": "I4/m", "property": "optical response and colour of a metal", "method": {"name": "r²SCAN", "program": "dft", "known_error": "In our tests on 21 metals, its reflectance near 633 nm missed the measured one by 4 percentage points in the median, but by 19 to 28 in copper, TiN and AuAl₂, and in an earlier test by 38 in VN."}, "notes": ["The spectrum is that of independent particles, without local fields or spin–orbit coupling. The free electrons' damping isn't calculated, but taken as 0.1 eV. The transitions between bands are smeared by 0.1 eV, and their lifetimes, which would smooth peaks and dips, are left out.", "A reflectance is a flat surface's at normal incidence, and the colour is that of its mirror reflection in daylight. They and ε are means over polarisations. The film is free-standing and has that mean ε, and the sunlight is AM1.5G. The sphere is far smaller than the wavelength, and a value for a range is a mean over photon energy.", "The lowest plasmon is taken as the first energy at which ε₁ rises through zero with an ε₂ under 2, or under 5 if that zero is sharp. The strongest peak of energy loss can lie far higher. Over 8 eV ε₁ often grazes zero, so the plasmon can be many eV wide, and another zero could have counted. Its energy hasn't been tested against measurement."], "structure": {"cell": {"a": 8.731, "c": 5.502}, "sites": [["Y", "2a", 0, 0, 0], ["Y", "8h", 0.2199, 0.4066, 0], ["B", "2b", 0, 0, 0.5], ["S", "8h", 0.0955, 0.6972, 0]], "relaxed_in": "r²SCAN", "starting_structure": "a calculated one from the Alexandria database"}, "values": {"unscreened_plasma_energy_of_free_electrons_eV": 4.1, "least_unscreened_plasma_energy_over_polarisations_eV": 3.9, "polarisation_of_plasmon_and_onset": "along c", "lowest_plasmon_eV": 17.49, "interband_onset_eV": null, "reflectance_percent": {"450 nm": 22, "550 nm": 25, "633 nm": 39, "650 nm": 39}, "permittivity_at_633_nm": {"ε1": -0.58, "ε2": 7.3}, "interband_ε2": {"0.5 eV": 22, "0.75 eV": 6.6, "1 eV": 4.9, "1.25 eV": 4.0, "1.5 eV": 7.0, "2 eV": 6.5, "3 eV": 4.8, "5 eV": 4.9}, "plasmonic_quality_−ε1/ε2_at_633_nm": 0.08, "colour_CIELAB": {"L*": 60, "a*": 12, "b*": 9, "C*": 15}, "sunlight_absorbed_by_an_opaque_piece_percent": 57, "daylight_through_a_10_nm_film_percent": 61, "width_of_hyperbolic_range_eV": 0.0, "absorption_of_a_small_sphere_in_water_um2_per_um3": {"400 to 700 nm": 24, "700 to 1350 nm": 16}, "mean_interband_ε2_from_800_to_2500_nm": 6.8}, "ground_state": {"method": "r²SCAN", "program": "dft", "energy_above_hull_meV_per_atom": 5, "magnetic_order": "none"}, "notes_on_the_results": {"notes": ["The free electrons' plasma energy is 4.10 eV (3.9 across c and 4.5 along c). The plasmon is given for light polarised along c, where the crystal conducts best. That polarisation's ε₁ first rises through zero at 1.39 eV, but with an ε₂ of 5.8 that is too damped to count as a plasmon. The lowest zero that is sharp, or has little loss, is the plasmon at 17.49 eV.", "Up to 8 eV, the mean ε₂ of the transitions between bands has a local peak of 8.3 at 1.7 eV. For light polarised along c, the ε₂ of the transitions between bands is already over 1 at 0.3 eV, the lowest energy that is looked at, so no onset is given. A clear window, in which it stays under 1 just above the plasmon, is looked for only where the plasmon lies under 5 eV.", "At 633 nm, depending on the polarisation, it reflects 40% across c and 36% along c, a contrast of 4 points.", "Between 0.5 and 5 eV, a small sphere of it in water absorbs with its most prominent peak at 1.23 eV, where its cross-section for each volume is 28 μm² per μm³ and ε is −3.5 + 4.4i for the polarisation that absorbs most. The sphere's plasmon needs ε₁ near −3.5 and a small ε₂.", "From 1.76 eV to 1.88 eV, ε₁ is negative for one polarisation and positive for another, and that is the widest of several such stretches. But to count as hyperbolic it has to be larger in size than ε₂ in both, and no such range is 0.05 eV wide. Within that stretch it comes nearest at 1.84 eV, where ε is 0.46 + 8.7i across c and −0.43 + 7.6i along c."]}, "run_times": {"this_property": ["r²SCAN single point with independent-particle optics (10 atoms, 320 k-points, 85 empty bands): 55 min on 4 vCPUs (AMD EPYC)."]}}